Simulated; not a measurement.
{"formula": "Zr3Au2Al", "space_group": "Fd-3m", "property": "Mössbauer parameters", "of": {"nucleus": "197Au"}, "method": {"name": "r²SCAN", "program": "dft", "known_error": "Those of linear gold(I) were 11 to 38% too small, and those of square-planar gold(III) up to 1.9 mm/s off, most of all where the measured one is near zero."}, "notes": ["Spin–orbit coupling is left out, which can move the gradients at and beside Au. In our tests it moved some heavy elements' by next to nothing, and Bi's in Bi₂Se₃ by over half.", "The line was fitted to shifts from −1.47 to +2.45 mm/s, so one outside that range may be further off."], "values": {"sites": {"Au": {"isomer_shift_mm_per_s": null, "quadrupole_splitting_mm_per_s": 1.41, "Vzz_1e21_V_per_m2": 13.3, "asymmetry": 0, "Vzz_axis": "along ⟨111⟩"}}}, "structure": {"origin_choice": 2, "cell": {"a": 12.363}, "sites": [["Zr", "48f", 0.4271, 0.125, 0.125], ["Au", "32e", 0.2126, 0.2126, 0.2126], ["Al", "16c", 0, 0, 0]], "relaxed_in": "r²SCAN", "starting_structure": "a calculated one from the Materials Project"}, "ground_state": {"method": "r²SCAN", "program": "dft", "energy_above_hull_meV_per_atom": 70, "magnetic_order": "none"}, "notes_on_the_results": {"notes": ["The parameters are for atoms at rest. Velocities are for the γ ray of 77.3 keV. The splitting has the sign of eQVzz, for the ground level's tabulated quadrupole moment Q of +547 mb (Stone, IAEA, INDC(NDS)-0833, 2021).", "At Au the isomer shift comes out as +4.71 mm/s.", "By Löwdin's projections in the DFT code, Au's d orbitals hold 9.50 electrons, and dxy + dx²−y² − (dxz + dyz)/2 − dz² is −0.02, with z along the axis of Vzz. These counts move charge from anions to cations, so they compare only between sites with like neighbours, and to about 0.03 electron. A positive imbalance makes Vzz more positive, but uneven p orbitals, which aren't counted, often outweigh it.", "The isomer shift is against a source in Pt, from the density at the nucleus by a straight line that is fitted to the measured shifts of 12 sites. It misses those by nearly a fifth of their range, so the shift isn't given as a value."]}, "run_times": {"this_property": ["r²SCAN single point with electric field gradients (24 atoms, 432 k-points): 2.0 min on 4 vCPUs (Intel Xeon).", "r²SCAN single point with electric field gradients on a coarser k-mesh as a check (24 atoms, 6×6×6 k-mesh): 1.7 min on 4 vCPUs (Intel Xeon).", "r²SCAN single point (24 atoms, 6×6×6 k-mesh): 48 s on 4 vCPUs (AMD EPYC).", "Together these used 18 vCPU-minutes."]}}